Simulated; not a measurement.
{"material": "amorphous SiO₂/largely crystalline HfO₂ with an oxide layer of Sn, at 3.6×10¹⁴ cations/cm²", "family": "thinner and thicker dipole layers between amorphous silica and largely crystalline hafnia", "design": {"dopant": "Sn", "codopant": null, "share": 50, "cations": 4}, "added_cations_1e14_per_cm2": {"Sn": 3.63}, "method": "Learned potentials made this structure. NEP89 quenched the two films, and PET-MAD relaxed them, and then, with every mass set to 25 u, melted the middle of the stack at 5000 K, held it at 3200 K for 4.5 ps, cooled it to 1400 K in 9 ps and then to 100 K, and relaxed it. r²SCAN at 500 eV (PAW, Γ point, dipole correction) then relaxed it for up to 12 steps, towards 0.12 eV/Å. Atoms tagged 0 stayed where the potentials put them, and those tagged 2 moved as one body. The undoped stacks' and crystalline oxides' values were calculated beforehand in the DFT code, with the same PAW files. A threshold shift is the vacuum step of a blank, which is the same stack with a layer of HfO₂, less this stack's. The blank's layer has as many cations as this one. What HSE06 adds to the blank is taken from a blank with eight. No cell was tested for whether bonds still join the silica to the hafnia.", "check_against_measurements": "At this dose the method failed its check. With La, Al and Y, mean shifts from the blank were 0.165 V off, where predicting no shift gives 0.166, though the three came out in the measured order. From the stack with no layer, which wasn't the check's zero, they were 0.05 V off. The measured values were interpolated or scaled from other doses, and the other elements and quantities are unchecked at this one. No measured shift was compared for Sn.", "limits": "There is no silicon channel, gate metal or fixed charge, and the layer was put at the interface by hand. The potentials have no explicit long-range electrostatics. PET-MAD's energies favour large dipoles more than r²SCAN's do, so it probably exaggerates differences between layers. The slab's free faces can set its gap. The melt's height is fixed by an assumed volume for each oxide, which the added thickness mostly repeats.", "note": "This is one small glass. Its step scatters from glass to glass by 0.6 to 1.2 V, depending on the layer, so only the mean of many is a prediction. A state's shares are as the DFT code divides it among the atoms, and another division would give other shares.", "zero_of_the_shifts": "The blank only adds HfO₂ to HfO₂, which should shift nothing, yet its vacuum step lies 0.21 ± 0.05 V from that of the stack with no layer, for an unknown cause. So the zero of these shifts is unsure by about that much, and those from the blank were mostly more negative than the measured ones. This layer's mean shift is negative from the blank and positive from the stack with no layer, so the calculation doesn't show which way it moves a threshold.", "threshold_shift_of_all_cells_V": {"mean": -0.082, "standard_error": 0.066, "cells": 118, "mean_from_the_stack_with_no_layer": 0.111}, "left_out_of_the_mean_because": "the gap was under 0.2 eV", "r2SCAN": {"vacuum_step_hafnia_less_silica_eV": -1.104, "slab_gap_eV": 0.024, "highest_filled_state_shares": {"O": 0.54, "Si": 0.03, "Hf": 0.0, "Sn": 0.43}, "lowest_empty_state_shares": {"O": 0.95, "Si": 0.0, "Hf": 0.04, "Sn": 0.01}, "threshold_shift_V": -0.556, "largest_force_left_eV_per_angstrom": 0.067, "dopants": {"Sn": {"effective_coordination_number": 4.54, "oxygen_bond_angstrom": 2.043, "share_of_its_oxygens_on_Si": 0.53, "share_of_its_oxygens_on_Hf": 0.65}}, "Si_O_Si_bridges": 40, "oxygens_on_one_Si": 16, "O_O_bonds": 0}, "structure_from_the_learned_potentials": {"cell_angstrom": [10.5, 10.5, 28.0], "elements": "O Si O O O O Si O O O Si O O O Si O O Si O Si O Si O O O Si O Si Si O Si Si O O O O Si O O O O O Si O O O O O Si Si Si Si O O O O O O O O Si O O Si Si Si O O Si O Si O O Hf O Hf Hf Hf Hf O Hf O Hf Hf O O Hf O Hf O Hf O Hf O O Hf O O O Hf O Hf O O O O O O O O O O Hf O O O O O O O O O O O Hf Hf Hf O Hf O O Hf O O O O Hf O Hf O Hf O O O O Sn O O O Sn O Sn O O Sn O", "tags": "010100001001101001000101011101000010001111011110110101011011111010010011112211221221121212112222111112212221122121222111122212211112121112222121111111111111", "positions_angstrom": [[2.121, 7.28, 5.238], [6.291, 8.646, 9.974], [10.264, 1.556, 7.973], [3.721, 0.42, 14.676], [2.691, 8.242, 7.728], [8.355, 8.876, 6.793], [4.831, 10.38, 6.122], [0.05, 10.174, 6.013], [5.828, 2.86, 12.928], [6.27, 8.581, 8.361], [0.687, 0.964, 6.75], [2.705, 9.212, 11.722], [1.184, 2.445, 10.062], [10.127, 7.461, 5.61], [2.639, 7.918, 12.719], [0.096, 8.623, 8.025], [5.405, 4.219, 6.388], [6.058, 5.694, 10.011], [1.073, 3.748, 7.578], [0.381, 2.865, 8.733], [3.674, 9.359, 5.544], [8.768, 4.655, 10.374], [3.021, 3.514, 5.715], [6.455, 7.397, 17.125], [0.8, 4.905, 5.254], [4.644, 5.464, 12.631], [5.141, 4.948, 11.128], [6.954, 2.588, 11.78], [0.868, 6.426, 5.822], [6.683, 1.826, 10.401], [1.425, 3.586, 6.003], [3.498, 0.993, 8.345], [4.831, 1.484, 5.648], [4.603, 10.494, 7.714], [7.569, 9.404, 10.533], [6.742, 6.724, 6.631], [9.913, 8.779, 6.563], [4.023, 2.496, 7.947], [3.223, 0.661, 9.88], [9.721, 5.842, 10.973], [9.392, 1.184, 14.675], [8.24, 6.188, 15.406], [6.857, 8.356, 6.875], [1.348, 7.025, 9.842], [2.635, 8.465, 14.246], [9.627, 3.725, 9.355], [9.04, 7.87, 17.297], [1.055, 6.288, 7.441], [0.821, 6.133, 11.13], [7.882, 7.57, 16.201], [1.317, 7.613, 8.331], [9.118, 2.293, 13.517], [0.813, 2.128, 5.6], [10.308, 2.748, 12.462], [2.126, 0.716, 7.492], [4.62, 0.559, 12.129], [1.424, 4.63, 11.361], [6.137, 9.443, 5.879], [8.02, 1.536, 12.536], [1.276, 7.057, 12.39], [3.828, 10.196, 11.054], [2.288, 2.164, 12.377], [3.904, 6.917, 12.51], [5.452, 5.758, 7.002], [2.635, 9.778, 15.207], [3.242, 7.932, 6.21], [4.287, 6.706, 6.395], [4.867, 9.249, 10.326], [4.372, 2.923, 6.404], [5.309, 5.519, 8.608], [1.189, 3.019, 11.613], [6.257, 7.167, 10.596], [4.383, 10.043, 19.132], [4.542, 1.078, 16.575], [2.696, 3.49, 20.741], [4.447, 4.905, 21.226], [6.329, 3.386, 18.655], [9.822, 9.174, 18.548], [4.446, 10.152, 21.24], [6.201, 6.017, 20.946], [9.463, 3.495, 18.557], [9.695, 3.487, 20.745], [0.946, 4.902, 21.226], [2.551, 2.976, 18.559], [9.431, 2.976, 16.561], [2.696, 0.765, 20.944], [4.768, 6.051, 17.479], [4.445, 8.778, 22.712], [1.177, 5.971, 17.613], [7.942, 3.529, 22.699], [6.095, 4.01, 14.955], [0.646, 2.262, 18.369], [9.697, 2.236, 22.328], [2.696, 8.738, 20.756], [4.443, 3.533, 22.697], [0.947, 10.15, 21.24], [7.742, 8.951, 15.32], [8.412, 3.622, 14.202], [2.924, 6.987, 17.279], [0.516, 1.548, 16.334], [6.124, 10.328, 17.101], [7.948, 4.902, 21.23], [0.946, 6.336, 22.757], [1.029, 3.184, 15.069], [4.447, 1.094, 22.757], [6.193, 3.492, 20.742], [6.194, 8.74, 20.757], [2.611, 4.398, 17.207], [6.28, 4.448, 16.909], [0.947, 1.092, 22.758], [0.949, 3.531, 22.697], [1.179, 10.381, 15.371], [2.697, 7.483, 22.336], [7.88, 2.213, 18.57], [7.952, 6.336, 22.76], [9.696, 0.759, 20.949], [6.198, 0.765, 20.946], [1.06, 4.659, 19.17], [0.886, 7.683, 18.576], [2.547, 1.651, 16.965], [9.79, 5.231, 17.423], [9.698, 6.015, 20.942], [9.694, 8.736, 20.755], [4.446, 6.338, 22.756], [6.059, 8.968, 18.604], [7.945, 10.15, 21.242], [6.197, 2.24, 22.327], [7.549, 5.259, 9.532], [2.789, 8.674, 18.55], [1.118, 10.042, 19.109], [4.383, 5.423, 15.559], [2.697, 2.241, 22.326], [4.598, 7.579, 18.875], [2.695, 6.017, 20.941], [7.868, 4.709, 19.202], [4.606, 4.792, 19.07], [9.692, 4.707, 15.507], [7.947, 1.091, 22.762], [9.698, 7.483, 22.336], [0.947, 8.778, 22.712], [6.198, 7.486, 22.337], [7.917, 9.656, 19.175], [7.942, 8.777, 22.713], [4.615, 2.266, 18.24], [6.455, 1.821, 15.625], [8.459, 0.666, 10.317], [4.25, 2.867, 15.144], [9.512, 0.186, 17.144], [7.949, 3.87, 11.536], [2.66, 4.428, 15.138], [3.501, 4.398, 13.204], [7.855, 0.363, 15.988], [5.963, 5.43, 13.557], [3.338, 9.59, 16.701], [3.993, 1.99, 13.295], [1.02, 5.715, 15.491]]}, "structure_after_r2SCAN": {"cell_angstrom": [10.5, 10.5, 28.0], "elements": "O Si O O O O Si O O O Si O O O Si O O Si O Si O Si O O O Si O Si Si O Si Si O O O O Si O O O O O Si O O O O O Si Si Si Si O O O O O O O O Si O O Si Si Si O O Si O Si O O Hf O Hf Hf Hf Hf O Hf O Hf Hf O O Hf O Hf O Hf O Hf O O Hf O O O Hf O Hf O O O O O O O O O O Hf O O O O O O O O O O O Hf Hf Hf O Hf O O Hf O O O O Hf O Hf O Hf O O O O Sn O O O Sn O Sn O O Sn O", "tags": "010100001001101001000101011101000010001111011110110101011011111010010011112211221221121212112222111112212221122121222111122212211112121112222121111111111111", "positions_angstrom": [[2.121, 7.28, 5.238], [6.344, 8.685, 9.959], [10.264, 1.556, 7.973], [4.242, 0.584, 14.606], [2.691, 8.242, 7.728], [8.355, 8.876, 6.793], [4.831, 10.38, 6.122], [0.05, 10.174, 6.013], [6.167, 2.937, 12.91], [6.27, 8.581, 8.361], [0.687, 0.964, 6.75], [2.865, 9.349, 11.826], [1.275, 2.51, 10.03], [10.127, 7.461, 5.61], [2.894, 8.015, 12.757], [0.096, 8.623, 8.025], [5.405, 4.219, 6.388], [6.177, 5.744, 9.941], [1.073, 3.748, 7.578], [0.381, 2.865, 8.733], [3.674, 9.359, 5.544], [8.922, 4.777, 10.362], [3.021, 3.514, 5.715], [7.144, 7.678, 17.036], [0.8, 4.905, 5.254], [4.924, 5.586, 12.575], [5.351, 4.974, 11.11], [7.303, 2.678, 11.788], [0.868, 6.426, 5.822], [7.072, 1.891, 10.413], [1.425, 3.586, 6.003], [3.498, 0.993, 8.345], [4.831, 1.484, 5.648], [4.603, 10.494, 7.714], [7.625, 9.458, 10.517], [6.742, 6.724, 6.631], [9.913, 8.779, 6.563], [4.023, 2.496, 7.947], [3.248, 0.669, 9.882], [9.933, 5.905, 10.977], [9.891, 1.417, 14.656], [8.927, 6.514, 15.282], [6.857, 8.356, 6.875], [1.465, 7.137, 9.858], [3.049, 8.577, 14.285], [9.672, 3.743, 9.372], [9.724, 8.148, 17.214], [1.055, 6.288, 7.441], [1.034, 6.232, 11.145], [8.564, 7.872, 16.11], [1.317, 7.613, 8.331], [9.508, 2.5, 13.516], [0.813, 2.128, 5.6], [10.657, 2.979, 12.47], [2.126, 0.716, 7.492], [4.853, 0.718, 11.994], [1.72, 4.759, 11.263], [6.137, 9.443, 5.879], [8.407, 1.692, 12.573], [1.532, 7.132, 12.424], [3.954, 10.292, 11.057], [2.641, 2.324, 12.248], [4.164, 7.026, 12.485], [5.452, 5.758, 7.002], [3.174, 9.942, 15.17], [3.242, 7.932, 6.21], [4.287, 6.706, 6.395], [4.926, 9.266, 10.344], [4.372, 2.923, 6.404], [5.309, 5.519, 8.608], [1.489, 3.156, 11.533], [6.368, 7.202, 10.568], [5.058, 10.325, 19.029], [5.099, 1.288, 16.532], [3.381, 3.823, 20.664], [5.132, 5.237, 21.15], [6.947, 3.69, 18.576], [10.47, 9.453, 18.481], [5.131, 10.484, 21.163], [6.886, 6.349, 20.87], [10.122, 3.818, 18.516], [10.38, 3.819, 20.668], [1.631, 5.234, 21.15], [3.198, 3.244, 18.529], [10.069, 3.243, 16.532], [3.381, 1.097, 20.867], [5.458, 6.354, 17.377], [5.13, 9.11, 22.635], [1.799, 6.268, 17.528], [8.627, 3.862, 22.622], [6.609, 4.115, 14.906], [1.283, 2.541, 18.368], [10.382, 2.568, 22.252], [3.381, 9.071, 20.68], [5.128, 3.865, 22.621], [1.632, 10.482, 21.163], [8.399, 9.246, 15.242], [8.816, 3.829, 14.229], [3.591, 7.216, 17.237], [1.137, 1.771, 16.334], [6.75, 10.585, 17.036], [8.633, 5.235, 21.153], [1.631, 6.669, 22.681], [1.598, 3.344, 15.02], [5.132, 1.426, 22.68], [6.878, 3.824, 20.666], [6.879, 9.072, 20.68], [3.199, 4.639, 17.148], [6.913, 4.714, 16.804], [1.632, 1.425, 22.682], [1.634, 3.863, 22.62], [1.742, 10.597, 15.38], [3.382, 7.816, 22.259], [8.531, 2.538, 18.484], [8.637, 6.668, 22.683], [10.381, 1.092, 20.872], [6.884, 1.097, 20.869], [1.697, 4.977, 19.084], [1.566, 7.985, 18.519], [3.149, 1.862, 16.98], [10.41, 5.516, 17.333], [10.383, 6.347, 20.865], [10.38, 9.068, 20.678], [5.131, 6.67, 22.679], [6.756, 9.24, 18.542], [8.63, 10.482, 21.165], [6.882, 2.573, 22.25], [7.686, 5.336, 9.498], [3.475, 8.924, 18.494], [1.792, 10.345, 18.996], [4.958, 5.597, 15.494], [3.382, 2.573, 22.249], [5.282, 7.859, 18.799], [3.38, 6.349, 20.865], [8.52, 5.019, 19.107], [5.296, 5.113, 18.968], [10.251, 4.974, 15.438], [8.632, 1.423, 22.685], [10.383, 7.815, 22.259], [1.632, 9.11, 22.635], [6.883, 7.818, 22.261], [8.59, 9.956, 19.094], [8.627, 9.109, 22.636], [5.246, 2.555, 18.158], [6.991, 2.061, 15.586], [8.682, 0.597, 10.391], [4.726, 3.026, 15.097], [10.116, 0.483, 17.121], [8.164, 4.036, 11.583], [3.191, 4.59, 15.115], [3.816, 4.522, 13.179], [8.449, 0.628, 15.957], [6.279, 5.549, 13.472], [3.953, 9.796, 16.631], [4.321, 2.136, 13.229], [1.61, 5.924, 15.408]]}, "run_times": ["melt and quench of 2 cells with the learned potential PET-MAD, 64 runs (156 atoms): 2,024 to 5,084 s each on 4 vCPUs (AMD EPYC, Intel Xeon).", "r²SCAN relaxation, 128 runs (156 atoms): 91 to 918 s each on 16 vCPUs (AMD EPYC, Intel Xeon).", "HSE06 single point, 4 runs (156 atoms): 401 to 711 s each on 16 vCPUs (AMD EPYC, Intel Xeon)."]}